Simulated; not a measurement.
{"formula": "Na3Ce2InS6", "space_group": "C2/m", "property": "refractive index and optical absorption", "method": {"name": "r²SCAN by independent particles, moved to HSE06's gap, without excitons, local fields, phonons or spin–orbit coupling", "program": "dft", "known_error": "We have no test on magnets, and in our tests on 54 other crystals with direct gaps over 1.2 eV, it missed the refractive index measured below the gap by 3% on average."}, "notes": ["Spin–orbit coupling, which is left out, splits a partly filled f shell, and may change the gap and this spectrum markedly.", "The onsets share the error of HSE06's gap. We have no test on such magnets, and in our tests on 44 magnetic insulators of 3d metals HSE06 missed the measured gap by 0.7 eV on average.", "Coordinates of k are in the reciprocal axes of the conventional cell.", "The remaining notes are on the crystal's structure and ground state.", "r²SCAN leaves the 4f electron of trivalent Ce at the Fermi level, which can make an insulator a metal. A partly filled 4f shell has several states in r²SCAN, and a calculation can end in one that is up to 0.1 eV per atom above the lowest.", "Beside the open 4f shell of trivalent Ce, Eu or Yb, the gap in r²SCAN usually opens at the 4f levels, and was 4 to 8 times too narrow in our tests on five oxides.", "r²SCAN can choose the wrong magnetic order, or give one to a crystal that really has none."], "caution": "Some of these results are doubtful; see the notes after them.", "structure": {"cell": {"a": 7.004, "b": 12.147, "c": 7.075, "beta": 109.26}, "sites": [["Na", "2a", 0, 0, 0], ["Na", "4g", 0, 0.3359, 0], ["Ce", "4h", 0, 0.1671, 0.5], ["In", "2d", 0, 0.5, 0.5], ["S", "4i", 0.2614, 0, 0.7287], ["S", "8j", 0.2359, 0.342, 0.7334]], "relaxed_in": "r²SCAN", "starting_structure": "a calculated one from the Alexandria database"}, "values": {"refractive_index_at_long_wavelengths": 2.11, "electronic_permittivity": 4.45, "refractive_index_at_589_nm": 2.18, "refractive_index_at_589_nm_by_polarisation": {"perpendicular to the ab plane": 2.1, "along b": 2.22, "along a": 2.22}, "birefringence_at_long_wavelengths": 0.104, "birefringence_at_589_nm": 0.124, "abbe_number": null, "onset_of_direct_absorption_at_1_per_μm_eV": 2.6, "onset_above_band_gap_eV": 0.11, "onset_of_direct_absorption_at_10_per_μm_eV": 4.88, "direct_absorption_at_589_nm_per_μm": 0, "efficiency_of_an_ideal_solar_cell_0.5_μm_thick_by_direct_absorption_percent": 5.9}, "ground_state": {"method": "r²SCAN", "program": "dft", "energy_above_hull_meV_per_atom": 36, "magnetic_order": "antiferromagnetic", "kind_of_order_is_decided_in_this_method": false}, "notes_on_the_results": {"notes": ["Every transition is moved up by 2.11 eV, which makes the least direct gap 2.50 eV, as in HSE06. That is also its band gap, to within 0.02 eV.", "The transition across r²SCAN's least direct gap, at a point near k = (0.32, 1, −0.33), is forbidden or nearly so: its Kane energy 2|p|²/m is under 0.01 eV. No transition at that point up to 3.0 eV higher has a mean Kane energy of 1 eV.", "Some polarisation reaches 1 per μm at 2.54 eV, but from 2.87 to 3.21 eV none does, and only at 3.66 eV do they all. The first polarisation lies along b and the last at 6° from c, 90° apart. In between, the strongest absorption falls back to 0.00 per μm, at 3.49 eV.", "Up to 9 eV, the mean ε₂, smoothed by 0.1 eV, has peaks of 0.20 at 3.9 eV, 3.5 at 5.1 eV and 5.9 at 6.9 eV.", "The mean index rises by 0.0747 from 656 to 486 nm, for an Abbe number of 15.8, which doesn't count, since the crystal absorbs at or near those wavelengths.", "Sunlight (AM1.5G) offers 6.3 mA/cm² above the band gap of 2.49 eV, of which a film 500 nm thick on a mirror, with no reflection at its front, absorbs 2.9. With only the radiative loss of a perfect absorber with that gap, a film's efficiency would be 5.9%. That is as uncertain as the absorption near the edge.", "The shift exceeds the gap that it corrects, so the strength of the absorption near the edge is uncertain. Where that absorption is strong, the index is uncertain too, even at long wavelengths. In a magnet one shift for all transitions is crude, and those within an ion's own shell, which colour many such crystals, are missing. r²SCAN misplaces the f levels of Ce, so the transitions from or to them are unreliable.", "A weaker band lies below the main absorption, and the onset at 1 per μm may be either's.", "The remaining notes are on the crystal's structure and ground state.", "The magnetic order is undecided, since the states that were compared may fill their orbitals differently."]}, "run_times": {"this_property": ["HSE06 single point with band energies (12 atoms, 3×3×3 k-mesh, bands at 5 k-points, spin-polarised): 3.8 min on 16 vCPUs (Intel Xeon).", "r²SCAN single point with independent-particle optics, 2 runs (12 atoms, 135 k-points, spin-polarised): 55 s (1 k-point for the optics, 40 empty bands) and 7.3 min (77 empty bands, k·p interpolation between the k-points) on 16 vCPUs (AMD EPYC).", "Together these used 3.2 vCPU-hours."]}}